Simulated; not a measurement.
{"formula": "Ba2As6O11", "space_group": "P1", "property": "Seebeck coefficient against doping and temperature", "of": {"carriers": "holes"}, "method": {"name": "Boltzmann equation at a constant relaxation time, on r²SCAN's bands with spin–orbit coupling", "program": "The DFT code and BoltzTraP2 26.3.1", "known_error": "In our only tests with gaps over 1 eV in r²SCAN, on three oxides and TiCoSb, whose gaps reach 2.2 eV, it fell short of all 14 measured coefficients, typically by a third. Our checks add no k-points between the lines that a note describes, so a value can occasionally be off by several times what they show, above all where many bands cross near an edge, as in a supercell."}, "notes": ["Each mass is that of one parabolic band with as many holes and the same conductivity or Seebeck coefficient.", "The values without an axis are for grains of all orientations side by side. In so low a symmetry the axes are the conductivity's principal ones, which are found anew at each doping and temperature.", "While one sign of carrier conducts, the coefficient depends on how the relaxation time changes with energy, and not on its length. The second set of values has scattering in proportion to the density of states, which in doped crystals missed measurements by more, nearly always falling short, and sometimes had the wrong sign.", "The highest power factor is sought among the dopings of 10¹⁷ to 10²¹ per cm³ that give the coefficient the carriers' own sign, and leave the Fermi level within 0.5 eV of the gap.", "Doping only moves the Fermi level in the static crystal's bands, which is crude at 10²¹ per cm³. Phonon drag and polarons are left out, and whether the crystal can be so doped or so heated isn't calculated.", "The remaining notes are on the crystal's structure and ground state.", "The gap in r²SCAN is typically 20 to 30% too narrow, by our tests."], "caution": "Some of these results are doubtful; see the notes after them.", "values": {"net_doping_per_cm3": [1e+18, 1e+19, 1e+20, 1e+21], "seebeck_coefficient_microvolt_per_K": {"300 K": [678, 480, 283, 96], "600 K": [731, 533, 334, 134], "900 K": [763, 564, 366, 167]}, "seebeck_coefficient_with_scattering_by_density_of_states_microvolt_per_K": {"300 K": [633, 435, 242, 71], "600 K": [706, 508, 310, 116], "900 K": [745, 547, 349, 153]}, "seebeck_coefficient_by_axis_microvolt_per_K": {"best conducting": {"300 K": [673, 475, 278, 81], "600 K": [716, 517, 318, 113], "900 K": [741, 542, 343, 152]}, "second": {"300 K": [688, 490, 295, 113], "600 K": [742, 544, 345, 142], "900 K": [764, 565, 366, 154]}, "third": {"300 K": [662, 464, 268, 109], "600 K": [765, 567, 371, 192], "900 K": [839, 641, 444, 253]}}, "conductivity_over_relaxation_time_1e18_per_ohm_m_s": {"300 K": [0.0053, 0.052, 0.51, 4.2], "600 K": [0.0037, 0.037, 0.36, 3.1], "900 K": [0.0028, 0.028, 0.28, 2.4]}, "conductivity_over_relaxation_time_by_axis_1e18_per_ohm_m_s": {"best conducting": {"300 K": [0.0085, 0.085, 0.83, 6.6], "600 K": [0.0055, 0.055, 0.54, 4.3], "900 K": [0.0038, 0.038, 0.37, 3.1]}, "second": {"300 K": [0.0057, 0.057, 0.56, 5.1], "600 K": [0.0045, 0.045, 0.44, 3.9], "900 K": [0.0035, 0.035, 0.35, 3.0]}, "third": {"300 K": [0.0015, 0.015, 0.14, 0.97], "600 K": [0.0011, 0.011, 0.11, 0.96], "900 K": [0.0011, 0.011, 0.11, 1.0]}}, "fermi_level_below_the_valence_band_top_eV": {"300 K": [-0.14, -0.08, -0.02, 0.06], "600 K": [-0.34, -0.23, -0.1, 0.03], "900 K": [-0.56, -0.38, -0.2, 0.0]}, "conductivity_mass_in_electron_masses": {"300 K": [5.4, 5.4, 5.5, 6.7], "600 K": [7.6, 7.6, 7.8, 9.2], "900 K": [10, 10, 10, 12]}, "seebeck_mass_in_electron_masses": {"300 K": [4.2, 4.2, 4.1, 3.4], "600 K": [3.2, 3.2, 3.1, 2.6], "900 K": [2.7, 2.7, 2.7, 2.4]}, "highest_power_factor_over_relaxation_time_1e10_W_per_m_K2_s": {"300 K": 5.5, "600 K": 6.4, "900 K": 6.9}, "doping_at_that_power_factor_per_cm3": {"300 K": 4e+20, "600 K": 5e+20, "900 K": 7e+20}, "seebeck_coefficient_at_that_power_factor_microvolt_per_K": {"300 K": 175, "600 K": 191, "900 K": 194}, "gap_of_these_bands_eV": 3.69}, "structure": {"cell": {"a": 5.278, "b": 7.129, "c": 9.105, "alpha": 71.04, "beta": 86.42, "gamma": 82.83}, "sites": [["Ba", "1a", 0, 0, 0], ["Ba", "1a", 0.4692, 0.6168, 0.8624], ["As", "1a", 0.0404, 0.897, 0.5439], ["As", "1a", 0.4887, 0.7026, 0.3467], ["As", "1a", 0.499, 0.1804, 0.2658], ["As", "1a", 0.507, 0.166, 0.7059], ["As", "1a", 0.969, 0.4379, 0.1805], ["As", "1a", 0.9818, 0.4286, 0.6164], ["O", "1a", 0.1142, 0.9579, 0.7], ["O", "1a", 0.2365, 0.71, 0.2395], ["O", "1a", 0.2379, 0.2655, 0.1332], ["O", "1a", 0.2361, 0.3325, 0.7545], ["O", "1a", 0.3532, 0.7672, 0.5164], ["O", "1a", 0.5249, 0.9853, 0.881], ["O", "1a", 0.597, 0.9484, 0.2354], ["O", "1a", 0.7231, 0.3052, 0.1222], ["O", "1a", 0.7378, 0.3207, 0.753], ["O", "1a", 0.9052, 0.6612, 0.6535], ["O", "1a", 0.964, 0.62, 0.0066]], "relaxed_in": "r²SCAN", "starting_structure": "a calculated one from the Alexandria database"}, "ground_state": {"method": "r²SCAN", "program": "dft", "energy_above_hull_meV_per_atom": 0, "magnetic_order": "none"}, "notes_on_the_results": {"notes": ["The holes are so heavy that they may hop rather than move in bands, which the calculation assumes.", "The bands have a gap of 3.69 eV, against a gap of 3.69 eV without spin–orbit coupling.", "Within 0.3 eV of their top, the valence bands have maxima at the zone-boundary point k = (0.5, 0, 0) (one valley). Here k is in the reciprocal axes of the conventional cell. Valleys with a barrier of under 15 meV between them count as one. Where two bands cross, the interpolation can make the crossing look like a valley.", "The sums count the calculated bands' states within 1.2 eV of the band edges, with BoltzTraP2's limit on the Fermi function's argument (fd._FD_XMAX) set to 60. For the second set, our script finds the mean squared velocity at each energy in bins of 0.005 meV, on up to eight randomly shifted k-meshes.", "BoltzTraP2 interpolated the bands from 537 k-points that symmetry leaves distinct, and misses further points near the edges by about 1 meV. The crystal's lattice planes lie up to 8.6 Å apart, so each k-point near a band edge was put on a line of 16 across the zone, at right angles to those planes. As a check, the sums were repeated with lines of half as many, and with a Fourier series that is smoother from one line to the next, each time with other random shifts. That changes the given tables of Seebeck coefficients and conductivities by 1% or less, with a coefficient's size taken as at least 86 μV/K and at most 500."]}, "run_times": {"this_property": ["r²SCAN+SOC single point with band energies, 2 runs (19 atoms, 36 k-points): 83 s (bands at 71 k-points) and 3.0 min (bands at 162 k-points) on 16 vCPUs.", "r²SCAN+SOC single point with band energies, 2 runs (19 atoms, 36 k-points, bands at 175 k-points): 4.7 to 5.7 min each on 16 vCPUs (Intel Xeon).", "BoltzTraP2, band interpolation and Boltzmann transport, 3 runs (19 atoms, 24 bands): from 27 s (269 irreducible k-points) to 35 s (537 irreducible k-points) on 4 vCPUs (AMD EPYC), summing to 97 s.", "BoltzTraP2, band interpolation and search for valleys (19 atoms, 24 bands, 193 irreducible k-points): 2 s on 4 vCPUs (AMD EPYC).", "Together these used 4.0 vCPU-hours."]}}